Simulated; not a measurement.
{"material": "amorphous Al₀.₆La₀.₄O₁.₅ on Ge", "family": "amorphous insulators on silicon, germanium and other cubic channels", "design": {"channel": "Ge", "host": "Al", "guest": "La", "share": 0.4, "nitrogen": 0}, "what": "one periodic stack of amorphous Al₀.₆La₀.₄O₁.₅ and Ge(001), with two interfaces", "formula": "Al31La21Ge88O94", "method": "A stack is periodic, with two abrupt interfaces on Ge(001), and has no native oxide, interlayer, hydrogen or fixed charge. The insulator has just enough extra anions to take the electrons of the faces' cut bonds. The insulator was melted and quenched between the faces by the learned potential PET-MAD, with every mass set to 25 u, under restraints that keep the channel whole, its back bonds free of anions, the anions apart and the film unpolarised. Then r²SCAN relaxed it for up to about eight steps at one k-point, with the channel's inner planes held, and lined up the two sides by the potentials at their atoms. The insulator's edges are medians over 6 cells of the glass alone, which PET-MAD quenched and r²SCAN relaxed. They are from PBE0 with 1/ε∞ of exact exchange, in one snapshot of PET-MAD's zero-point and 300 K vibrations. The channel's edges are HSE06's at r²SCAN's lattice, with the valence edge raised as spin–orbit coupling raises r²SCAN's. The code is our DFT code, but for the channel's lattice and spin–orbit shift and the glass's ε∞, which are VASP's.", "check_against_measurements": {"summary": "This method failed its check, against internal photoemission from one group on 12 channels and photoemission from seven groups on silicon. Between channels, a change in the insulator's conduction edge over the channel's valence edge was 0.68 eV off (root mean square), where 0.5 was allowed and predicting no change gives 0.70. A change of insulator was 0.69 eV off for electrons, against 0.64, and 0.87 for holes, against 0.92. Without silica, both were about twice as far off as predicting no change. Against internal photoemission, the conduction edges of insulators other than silica lay 0.5 eV too low on silicon, on average, and 0.5 eV too high on germanium. Barriers for holes were 0.7 eV too high on average, and Al₂O₃'s and HfO₂'s on silicon 0.9 to 2.3 eV too high. Nine of the alloy channels weren't compared, SiGe among them. The channel's gap, which the barrier for electrons subtracts, is unchecked, as are the density, the permittivity and the bonds.", "properties": {}}, "caveats": ["The potential feels no long-range field, and it sets where the ions near the interface end up, and so the interface's dipole. Melting eight pairs again in r²SCAN moved their mean barriers by up to 0.7 eV, and the standard errors leave that out.", "A stack has a gap if r²SCAN gives it over 0.3 eV at its one k-point. The others are averaged in, and the mean is unsound if they are the majority.", "By our own rule, a cell is partly crystallised if its cations' strongest Bragg peak is over half a perfect crystal's. Glassy ones have 0.15 to 0.4 of it, and some lie between.", "The hybrid's gaps of these glasses can miss those of real films by about 2 eV either way. Silica's is 9.9 eV against a measured 8.9 (Afanas'ev and Stesmans, 2000)."], "against_photoemission": "This very pair wasn't compared. In the check's Al₂O₃ on Ge, the insulator's conduction edge over the channel's valence edge is 0.58 eV above one group's measured value, and the barrier for holes is 0.48 eV above what follows from that group's gap of the insulator. This design may miss by another amount.", "this_stack": {"electron_barrier_ev": 3.213, "hole_barrier_ev": 2.495, "r2scan_gap_at_one_k_point_ev": 0.806}, "mean_of_all_stacks": {"electron_barrier_ev": 2.874, "hole_barrier_ev": 2.834, "percent_with_a_gap": 90.0}, "partly_crystallised": false, "strongest_bragg_peak_of_the_cations": 0.18, "mean_atom_of_the_channel_faces": {"bonds_to_insulator_anions": 2.0, "bonds_to_insulator_cations": 0.062, "bonds_along_the_face": 0.0, "share_with_under_four_bonds": 0.0}, "largest_force_left_ev_angstrom": 0.075, "quench_ps": 13.8, "structure_from_learned_potential": {"lattice_angstrom": [[11.361, 0.0, 0.0], [0.0, 11.361, 0.0], [0.0, 0.0, 32.588]], "sites_fractional": [["Ge", 0.968, 0.9782, 0.4334], ["Ge", 0.2906, 0.2791, 0.4358], ["Ge", 0.9856, 0.4831, 0.431], ["Ge", 0.2585, 0.7985, 0.4498], ["Ge", 0.4871, 0.9916, 0.4356], ["Ge", 0.7711, 0.28, 0.4348], ["Ge", 0.5009, 0.4892, 0.4355], ["Ge", 0.7617, 0.7638, 0.4357], ["Ge", 0.1366, 0.3777, 0.3927], ["Ge", 0.3772, 0.1272, 0.3917], ["Ge", 0.1273, 0.8795, 0.3951], ["Ge", 0.3663, 0.6366, 0.402], ["Ge", 0.6306, 0.3818, 0.3892], ["Ge", 0.8658, 0.1256, 0.3923], ["Ge", 0.6231, 0.8768, 0.3927], ["Ge", 0.871, 0.6241, 0.3912], ["Ge", 0.0034, 0.2491, 0.3506], ["Ge", 0.2492, 0.0027, 0.3493], ["Ge", 0.0036, 0.7508, 0.3504], ["Ge", 0.2559, 0.509, 0.3509], ["Ge", 0.5041, 0.2502, 0.3486], ["Ge", 0.7462, 0.9997, 0.3484], ["Ge", 0.4963, 0.7474, 0.3519], ["Ge", 0.7516, 0.504, 0.3464], ["Ge", 0.125, 0.125, 0.305], ["Ge", 0.375, 0.375, 0.305], ["Ge", 0.125, 0.625, 0.305], ["Ge", 0.375, 0.875, 0.305], ["Ge", 0.625, 0.125, 0.305], ["Ge", 0.875, 0.375, 0.305], ["Ge", 0.625, 0.625, 0.305], ["Ge", 0.875, 0.875, 0.305], ["Ge", 0.0, 0.0, 0.2615], ["Ge", 0.25, 0.25, 0.2615], ["Ge", 0.0, 0.5, 0.2615], ["Ge", 0.25, 0.75, 0.2615], ["Ge", 0.5, 0.0, 0.2615], ["Ge", 0.75, 0.25, 0.2615], ["Ge", 0.5, 0.5, 0.2615], ["Ge", 0.75, 0.75, 0.2615], ["Ge", 0.125, 0.375, 0.2179], ["Ge", 0.375, 0.125, 0.2179], ["Ge", 0.125, 0.875, 0.2179], ["Ge", 0.375, 0.625, 0.2179], ["Ge", 0.625, 0.375, 0.2179], ["Ge", 0.875, 0.125, 0.2179], ["Ge", 0.625, 0.875, 0.2179], ["Ge", 0.875, 0.625, 0.2179], ["Ge", 0.0, 0.25, 0.1743], ["Ge", 0.25, 0.0, 0.1743], ["Ge", 0.0, 0.75, 0.1743], ["Ge", 0.25, 0.5, 0.1743], ["Ge", 0.5, 0.25, 0.1743], ["Ge", 0.75, 0.0, 0.1743], ["Ge", 0.5, 0.75, 0.1743], ["Ge", 0.75, 0.5, 0.1743], ["Ge", 0.125, 0.125, 0.1307], ["Ge", 0.375, 0.375, 0.1307], ["Ge", 0.125, 0.625, 0.1307], ["Ge", 0.375, 0.875, 0.1307], ["Ge", 0.625, 0.125, 0.1307], ["Ge", 0.875, 0.375, 0.1307], ["Ge", 0.625, 0.625, 0.1307], ["Ge", 0.875, 0.875, 0.1307], ["Ge", 0.0028, 0.0011, 0.0862], ["Ge", 0.2494, 0.2536, 0.0857], ["Ge", 0.0043, 0.4982, 0.0859], ["Ge", 0.2454, 0.7534, 0.0878], ["Ge", 0.5044, 0.998, 0.0885], ["Ge", 0.7493, 0.2594, 0.086], ["Ge", 0.5022, 0.5025, 0.0841], ["Ge", 0.7543, 0.745, 0.0863], ["Ge", 0.1296, 0.3791, 0.0393], ["Ge", 0.3884, 0.1327, 0.0472], ["Ge", 0.1273, 0.8772, 0.0415], ["Ge", 0.3735, 0.6375, 0.0442], ["Ge", 0.6376, 0.3905, 0.0377], ["Ge", 0.892, 0.1439, 0.0458], ["Ge", 0.6317, 0.8748, 0.0452], ["Ge", 0.8838, 0.6263, 0.0418], ["Ge", 0.9955, 0.269, 0.9925], ["Ge", 0.2749, 0.998, 0.0066], ["Ge", 0.0092, 0.7444, 0.9941], ["Ge", 0.2362, 0.5326, 0.9997], ["Ge", 0.5278, 0.2366, 0.0015], ["Ge", 0.7516, 0.0238, 0.0113], ["Ge", 0.4841, 0.7793, 0.001], ["Ge", 0.7932, 0.4927, 0.9921], ["O", 0.8412, 0.7953, 0.7314], ["O", 0.2382, 0.6219, 0.696], ["O", 0.2967, 0.8276, 0.9027], ["O", 0.9961, 0.603, 0.8852], ["O", 0.1901, 0.0785, 0.9737], ["La", 0.6326, 0.8454, 0.7388], ["O", 0.6483, 0.3039, 0.802], ["O", 0.1125, 0.8414, 0.5807], ["O", 0.9477, 0.9044, 0.8289], ["O", 0.0415, 0.4601, 0.5545], ["O", 0.8022, 0.4988, 0.518], ["Al", 0.7771, 0.3438, 0.5269], ["O", 0.9433, 0.5986, 0.6894], ["Al", 0.6902, 0.3458, 0.8556], ["O", 0.9334, 0.2954, 0.7372], ["O", 0.4714, 0.2052, 0.7616], ["Al", 0.3186, 0.2473, 0.7588], ["O", 0.3936, 0.8783, 0.4582], ["O", 0.9067, 0.3543, 0.4508], ["Al", 0.1361, 0.1171, 0.9259], ["O", 0.7868, 0.2626, 0.888], ["O", 0.4656, 0.9841, 0.6352], ["O", 0.6031, 0.4687, 0.8778], ["Al", 0.3222, 0.4808, 0.7007], ["Al", 0.9687, 0.4323, 0.7623], ["O", 0.1859, 0.4348, 0.8766], ["La", 0.2667, 0.4139, 0.5955], ["O", 0.1733, 0.7358, 0.8311], ["O", 0.1976, 0.9784, 0.8369], ["O", 0.8329, 0.0965, 0.7951], ["O", 0.2882, 0.8109, 0.6458], ["O", 0.5098, 0.7471, 0.9496], ["La", 0.2693, 0.7917, 0.7531], ["La", 0.9656, 0.6976, 0.816], ["O", 0.3726, 0.6393, 0.7778], ["Al", 0.5069, 0.2319, 0.8165], ["La", 0.7261, 0.0118, 0.6366], ["Al", 0.2673, 0.8437, 0.851], ["O", 0.871, 0.5572, 0.7676], ["O", 0.1218, 0.6389, 0.9781], ["O", 0.4128, 0.3581, 0.8231], ["Al", 0.1966, 0.1192, 0.5936], ["Al", 0.4703, 0.1139, 0.605], ["O", 0.764, 0.9222, 0.5701], ["O", 0.9018, 0.4143, 0.6215], ["O", 0.0371, 0.2303, 0.942], ["O", 0.2558, 0.1634, 0.7201], ["O", 0.9941, 0.0335, 0.4829], ["Al", 0.9792, 0.3444, 0.5834], ["Al", 0.4296, 0.8638, 0.9261], ["O", 0.0616, 0.7938, 0.668], ["La", 0.0704, 0.1975, 0.5093], ["O", 0.4288, 0.0841, 0.8298], ["O", 0.6198, 0.5418, 0.6283], ["Al", 0.6938, 0.5756, 0.8531], ["La", 0.5562, 0.4648, 0.7596], ["O", 0.2827, 0.3935, 0.6603], ["O", 0.7119, 0.2671, 0.4847], ["O", 0.3875, 0.907, 0.98], ["Al", 0.2785, 0.1198, 0.8432], ["O", 0.1673, 0.0467, 0.5468], ["O", 0.071, 0.7545, 0.7458], ["O", 0.5468, 0.0505, 0.4798], ["O", 0.8744, 0.863, 0.4541], ["O", 0.6796, 0.6257, 0.7142], ["Al", 0.8304, 0.6379, 0.7237], ["O", 0.6379, 0.1203, 0.9919], ["La", 0.0102, 0.1372, 0.6757], ["La", 0.0347, 0.1606, 0.7815], ["O", 0.0274, 0.3741, 0.8083], ["La", 0.6631, 0.1248, 0.9153], ["Al", 0.1459, 0.8753, 0.6321], ["Al", 0.5133, 0.9551, 0.8414], ["Al", 0.8017, 0.9824, 0.8295], ["Al", 0.219, 0.8942, 0.5434], ["O", 0.4128, 0.3671, 0.4539], ["O", 0.7987, 0.4615, 0.8432], ["O", 0.5486, 0.0914, 0.5609], ["Al", 0.5748, 0.617, 0.6725], ["O", 0.3671, 0.8862, 0.5541], ["O", 0.8059, 0.9838, 0.8842], ["O", 0.2517, 0.1551, 0.8937], ["O", 0.5643, 0.2368, 0.8683], ["O", 0.0446, 0.9856, 0.9109], ["O", 0.6431, 0.0195, 0.7103], ["Al", 0.8993, 0.9347, 0.9242], ["O", 0.2524, 0.2303, 0.4846], ["O", 0.5959, 0.6346, 0.8146], ["O", 0.5849, 0.5058, 0.4799], ["O", 0.4126, 0.8977, 0.7152], ["O", 0.3061, 0.4981, 0.954], ["O", 0.2351, 0.2153, 0.8031], ["O", 0.0272, 0.0045, 0.7294], ["Al", 0.9693, 0.871, 0.707], ["Al", 0.4301, 0.8573, 0.6616], ["Al", 0.5153, 0.5565, 0.5866], ["O", 0.1541, 0.5882, 0.6184], ["O", 0.8169, 0.1804, 0.6606], ["O", 0.6678, 0.3297, 0.5631], ["Al", 0.6723, 0.5959, 0.5111], ["O", 0.4496, 0.4272, 0.5646], ["O", 0.4638, 0.543, 0.6993], ["La", 0.9204, 0.8724, 0.5346], ["O", 0.5577, 0.1902, 0.6411], ["O", 0.7842, 0.6947, 0.8694], ["O", 0.3355, 0.1839, 0.5956], ["O", 0.1815, 0.8227, 0.496], ["La", 0.4209, 0.3907, 0.8965], ["O", 0.1565, 0.0301, 0.6353], ["O", 0.03, 0.148, 0.8516], ["O", 0.7915, 0.5698, 0.9461], ["O", 0.9318, 0.7823, 0.9425], ["O", 0.5012, 0.2629, 0.9504], ["O", 0.9016, 0.2695, 0.5446], ["O", 0.6501, 0.9411, 0.8153], ["O", 0.4127, 0.833, 0.8264], ["O", 0.655, 0.3579, 0.7116], ["O", 0.8973, 0.9557, 0.6656], ["La", 0.9702, 0.3586, 0.8763], ["La", 0.7346, 0.1986, 0.7425], ["La", 0.7005, 0.3475, 0.638], ["O", 0.5862, 0.6489, 0.5511], ["Al", 0.4471, 0.6685, 0.8243], ["O", 0.8869, 0.3743, 0.9773], ["Al", 0.2715, 0.6568, 0.6417], ["O", 0.3714, 0.593, 0.8623], ["O", 0.027, 0.5599, 0.4747], ["O", 0.3305, 0.3983, 0.7461], ["O", 0.7112, 0.7285, 0.4855], ["O", 0.0977, 0.5129, 0.7486], ["Al", 0.0822, 0.629, 0.7126], ["Al", 0.955, 0.5502, 0.5218], ["La", 0.9651, 0.6174, 0.6168], ["La", 0.1988, 0.6198, 0.9038], ["La", 0.5148, 0.2656, 0.5226], ["Al", 0.0461, 0.9973, 0.8563], ["O", 0.098, 0.2439, 0.5921], ["O", 0.3927, 0.6056, 0.6156], ["O", 0.9276, 0.6803, 0.5483], ["O", 0.5559, 0.7711, 0.6672], ["Al", 0.8716, 0.6559, 0.9116], ["O", 0.5187, 0.9529, 0.8956], ["La", 0.4411, 0.1117, 0.697], ["La", 0.5493, 0.898, 0.5347], ["La", 0.2349, 0.4655, 0.8094], ["O", 0.8172, 0.9947, 0.9637]]}, "structure_after_r2scan": {"lattice_angstrom": [[11.361, 0.0, 0.0], [0.0, 11.361, 0.0], [0.0, 0.0, 32.588]], "sites_fractional": [["Ge", 0.9619, 0.9713, 0.4328], ["Ge", 0.2831, 0.2729, 0.4339], ["Ge", 0.981, 0.476, 0.4308], ["Ge", 0.2547, 0.7947, 0.4466], ["Ge", 0.4843, 0.9851, 0.4342], ["Ge", 0.7646, 0.2746, 0.4332], ["Ge", 0.4938, 0.4819, 0.4333], ["Ge", 0.7562, 0.7556, 0.4348], ["Ge", 0.1327, 0.3756, 0.3918], ["Ge", 0.3741, 0.1223, 0.3912], ["Ge", 0.1227, 0.878, 0.3939], ["Ge", 0.3625, 0.6315, 0.4014], ["Ge", 0.6272, 0.3791, 0.3878], ["Ge", 0.8617, 0.1203, 0.3921], ["Ge", 0.6211, 0.8719, 0.3919], ["Ge", 0.8681, 0.6179, 0.3913], ["Ge", 0.9999, 0.246, 0.3502], ["Ge", 0.2467, 0.0002, 0.3482], ["Ge", 0.0, 0.7471, 0.3499], ["Ge", 0.2534, 0.506, 0.3499], ["Ge", 0.5008, 0.2468, 0.3479], ["Ge", 0.744, 0.996, 0.3475], ["Ge", 0.493, 0.744, 0.351], ["Ge", 0.7495, 0.5012, 0.3454], ["Ge", 0.125, 0.125, 0.305], ["Ge", 0.375, 0.375, 0.305], ["Ge", 0.125, 0.625, 0.305], ["Ge", 0.375, 0.875, 0.305], ["Ge", 0.625, 0.125, 0.305], ["Ge", 0.875, 0.375, 0.305], ["Ge", 0.625, 0.625, 0.305], ["Ge", 0.875, 0.875, 0.305], ["Ge", 0.0, 0.0, 0.2615], ["Ge", 0.25, 0.25, 0.2615], ["Ge", 0.0, 0.5, 0.2615], ["Ge", 0.25, 0.75, 0.2615], ["Ge", 0.5, 0.0, 0.2615], ["Ge", 0.75, 0.25, 0.2615], ["Ge", 0.5, 0.5, 0.2615], ["Ge", 0.75, 0.75, 0.2615], ["Ge", 0.125, 0.375, 0.2179], ["Ge", 0.375, 0.125, 0.2179], ["Ge", 0.125, 0.875, 0.2179], ["Ge", 0.375, 0.625, 0.2179], ["Ge", 0.625, 0.375, 0.2179], ["Ge", 0.875, 0.125, 0.2179], ["Ge", 0.625, 0.875, 0.2179], ["Ge", 0.875, 0.625, 0.2179], ["Ge", 0.0, 0.25, 0.1743], ["Ge", 0.25, 0.0, 0.1743], ["Ge", 0.0, 0.75, 0.1743], ["Ge", 0.25, 0.5, 0.1743], ["Ge", 0.5, 0.25, 0.1743], ["Ge", 0.75, 0.0, 0.1743], ["Ge", 0.5, 0.75, 0.1743], ["Ge", 0.75, 0.5, 0.1743], ["Ge", 0.125, 0.125, 0.1307], ["Ge", 0.375, 0.375, 0.1307], ["Ge", 0.125, 0.625, 0.1307], ["Ge", 0.375, 0.875, 0.1307], ["Ge", 0.625, 0.125, 0.1307], ["Ge", 0.875, 0.375, 0.1307], ["Ge", 0.625, 0.625, 0.1307], ["Ge", 0.875, 0.875, 0.1307], ["Ge", 0.0029, 0.9995, 0.0866], ["Ge", 0.2496, 0.2513, 0.0863], ["Ge", 0.0037, 0.4969, 0.0864], ["Ge", 0.2444, 0.7515, 0.0879], ["Ge", 0.5026, 0.9977, 0.0888], ["Ge", 0.7495, 0.2576, 0.0865], ["Ge", 0.5015, 0.5017, 0.085], ["Ge", 0.7514, 0.7458, 0.0869], ["Ge", 0.125, 0.3722, 0.0398], ["Ge", 0.3821, 0.1262, 0.0467], ["Ge", 0.121, 0.8706, 0.0412], ["Ge", 0.3689, 0.6312, 0.0443], ["Ge", 0.6306, 0.3828, 0.0387], ["Ge", 0.8872, 0.1377, 0.046], ["Ge", 0.625, 0.8709, 0.0449], ["Ge", 0.8766, 0.6209, 0.0432], ["Ge", 0.988, 0.2628, 0.9932], ["Ge", 0.2674, 0.9903, 0.0066], ["Ge", 0.002, 0.7324, 0.9951], ["Ge", 0.2302, 0.5245, 0.0006], ["Ge", 0.5217, 0.2295, 0.0021], ["Ge", 0.7444, 0.0194, 0.0122], ["Ge", 0.4763, 0.7731, 0.0014], ["Ge", 0.7852, 0.4843, 0.995], ["O", 0.8222, 0.7742, 0.7323], ["O", 0.2209, 0.6046, 0.6953], ["O", 0.2818, 0.8076, 0.9034], ["O", 0.9778, 0.5833, 0.8879], ["O", 0.1818, 0.0696, 0.9737], ["La", 0.6151, 0.8235, 0.7394], ["O", 0.6332, 0.2863, 0.803], ["O", 0.1003, 0.8269, 0.5779], ["O", 0.9328, 0.8832, 0.8313], ["O", 0.0266, 0.444, 0.5542], ["O", 0.7904, 0.4856, 0.5164], ["Al", 0.7632, 0.3312, 0.5257], ["O", 0.9244, 0.5802, 0.6891], ["Al", 0.6744, 0.3296, 0.8565], ["O", 0.9184, 0.2726, 0.7376], ["O", 0.4572, 0.1888, 0.7622], ["Al", 0.3035, 0.2281, 0.7593], ["O", 0.3931, 0.867, 0.4546], ["O", 0.9018, 0.3456, 0.4481], ["Al", 0.1238, 0.1039, 0.926], ["O", 0.7707, 0.2452, 0.8885], ["O", 0.4505, 0.9653, 0.6347], ["O", 0.5876, 0.452, 0.8788], ["Al", 0.3027, 0.4626, 0.7008], ["Al", 0.9543, 0.4113, 0.7615], ["O", 0.1697, 0.4178, 0.8772], ["La", 0.2502, 0.3987, 0.5945], ["O", 0.154, 0.7146, 0.8326], ["O", 0.183, 0.958, 0.838], ["O", 0.8185, 0.0743, 0.7964], ["O", 0.2706, 0.7932, 0.6446], ["O", 0.499, 0.7352, 0.9504], ["La", 0.2514, 0.7737, 0.7521], ["La", 0.9471, 0.6758, 0.8171], ["O", 0.3562, 0.6204, 0.778], ["Al", 0.4915, 0.214, 0.8171], ["La", 0.7053, 0.9919, 0.6376], ["Al", 0.2515, 0.822, 0.8515], ["O", 0.8564, 0.536, 0.7672], ["O", 0.1143, 0.6286, 0.9796], ["O", 0.3962, 0.3393, 0.8233], ["Al", 0.1792, 0.1027, 0.5935], ["Al", 0.4517, 0.0959, 0.6049], ["O", 0.7481, 0.9054, 0.5695], ["O", 0.882, 0.3975, 0.62], ["O", 0.0263, 0.2185, 0.9431], ["O", 0.2419, 0.1435, 0.7207], ["O", 0.9841, 0.0249, 0.4824], ["Al", 0.9622, 0.3281, 0.5826], ["Al", 0.4146, 0.8474, 0.926], ["O", 0.0404, 0.7767, 0.6655], ["La", 0.0627, 0.1866, 0.5097], ["O", 0.4145, 0.0645, 0.8294], ["O", 0.601, 0.5232, 0.6279], ["Al", 0.6775, 0.5594, 0.8541], ["La", 0.538, 0.4438, 0.7587], ["O", 0.2624, 0.3791, 0.6596], ["O", 0.7004, 0.26, 0.482], ["O", 0.3782, 0.8979, 0.9798], ["Al", 0.2643, 0.0996, 0.8433], ["O", 0.1585, 0.0328, 0.5456], ["O", 0.0519, 0.7347, 0.744], ["O", 0.54, 0.0417, 0.4792], ["O", 0.8705, 0.8532, 0.452], ["O", 0.6616, 0.6044, 0.7137], ["Al", 0.8124, 0.6175, 0.7239], ["O", 0.6334, 0.1167, 0.992], ["La", 0.9887, 0.1144, 0.6755], ["La", 0.0201, 0.1382, 0.7816], ["O", 0.0127, 0.3592, 0.8083], ["La", 0.6483, 0.1078, 0.9151], ["Al", 0.1285, 0.8558, 0.6304], ["Al", 0.4978, 0.935, 0.8414], ["Al", 0.787, 0.9614, 0.8311], ["Al", 0.2089, 0.8801, 0.5417], ["O", 0.4077, 0.3581, 0.4506], ["O", 0.7836, 0.4462, 0.8445], ["O", 0.5301, 0.0756, 0.5605], ["Al", 0.5558, 0.598, 0.6722], ["O", 0.3565, 0.8692, 0.5524], ["O", 0.7911, 0.9657, 0.886], ["O", 0.2403, 0.138, 0.8937], ["O", 0.5476, 0.2197, 0.869], ["O", 0.0317, 0.9712, 0.9126], ["O", 0.6254, 0.9999, 0.7119], ["Al", 0.887, 0.9204, 0.9258], ["O", 0.2424, 0.2274, 0.4828], ["O", 0.5804, 0.6167, 0.815], ["O", 0.5761, 0.5019, 0.4772], ["O", 0.3931, 0.879, 0.7145], ["O", 0.294, 0.4855, 0.9547], ["O", 0.2199, 0.1945, 0.8034], ["O", 0.0113, 0.9824, 0.7298], ["Al", 0.9524, 0.849, 0.7074], ["Al", 0.4121, 0.8392, 0.6611], ["Al", 0.4998, 0.5401, 0.5853], ["O", 0.1368, 0.5724, 0.6178], ["O", 0.7986, 0.161, 0.6581], ["O", 0.6533, 0.3155, 0.5613], ["Al", 0.6635, 0.5857, 0.5102], ["O", 0.4328, 0.4123, 0.5624], ["O", 0.4449, 0.5234, 0.6988], ["La", 0.9069, 0.8598, 0.5351], ["O", 0.5393, 0.1726, 0.6406], ["O", 0.768, 0.678, 0.8712], ["O", 0.3177, 0.1673, 0.596], ["O", 0.1772, 0.8135, 0.4925], ["La", 0.4042, 0.3743, 0.8966], ["O", 0.1346, 0.0111, 0.6338], ["O", 0.0165, 0.1287, 0.8525], ["O", 0.7728, 0.5631, 0.9497], ["O", 0.9217, 0.7678, 0.9447], ["O", 0.4891, 0.2541, 0.9515], ["O", 0.8878, 0.256, 0.5424], ["O", 0.636, 0.9198, 0.8167], ["O", 0.397, 0.8131, 0.8269], ["O", 0.6379, 0.3354, 0.7116], ["O", 0.8745, 0.9356, 0.6674], ["La", 0.9558, 0.3408, 0.8758], ["La", 0.7175, 0.1775, 0.744], ["La", 0.6822, 0.3285, 0.6381], ["O", 0.5754, 0.6328, 0.5504], ["Al", 0.4315, 0.6498, 0.8242], ["O", 0.883, 0.3714, 0.9783], ["Al", 0.2555, 0.6385, 0.641], ["O", 0.3549, 0.5753, 0.8623], ["O", 0.0179, 0.5488, 0.4756], ["O", 0.3141, 0.3789, 0.746], ["O", 0.7043, 0.7192, 0.4843], ["O", 0.0827, 0.4898, 0.7466], ["Al", 0.065, 0.6073, 0.7117], ["Al", 0.9424, 0.5364, 0.5218], ["La", 0.947, 0.5996, 0.6168], ["La", 0.1813, 0.6009, 0.904], ["La", 0.5012, 0.2487, 0.522], ["Al", 0.0322, 0.9782, 0.8577], ["O", 0.0803, 0.2265, 0.5909], ["O", 0.3755, 0.5879, 0.614], ["O", 0.9116, 0.6667, 0.5478], ["O", 0.5368, 0.7517, 0.6671], ["Al", 0.855, 0.6412, 0.9136], ["O", 0.503, 0.9361, 0.8955], ["La", 0.4263, 0.0935, 0.6974], ["La", 0.5388, 0.884, 0.5342], ["La", 0.2197, 0.4483, 0.8091], ["O", 0.8096, 0.9831, 0.9655]]}, "definitions": "The barrier for holes is the channel's valence edge less the insulator's, and that for electrons is the insulator's conduction edge less the channel's. By our own rule, the glass's valence edge passes over one filled level for every 20 anions, which in oxides usually puts it 0.2 to 0.7 eV under the highest, and with nitrogen can put it further. Its conduction edge passes over up to as many empty levels that are spread over fewer than ten atoms.", "run_times": ["r²SCAN and HSE06 on the channel's crystal in our DFT code (8 atoms): 44 s on 16 vCPUs (Intel Xeon).", "melt, quench and vibrations of the glass with PET-MAD, 6 runs (105 atoms): 1,071 to 1,302 s each on 4 vCPUs (Intel Xeon).", "r²SCAN relaxation of the glass in our DFT code, 6 runs (105 atoms): 210 to 512 s each on 16 vCPUs (AMD EPYC, Intel Xeon).", "levels of the glass in our DFT code, once with HSE06 and twice with dielectric-dependent PBE0, 6 runs (105 atoms): 208 to 375 s each on 16 vCPUs (AMD EPYC).", "melt and quench of the insulator on the channel with PET-MAD, 10 runs (234 atoms): 540 to 1,169 s each on 16 vCPUs (AMD EPYC, Intel Xeon).", "r²SCAN relaxation of the stack in our DFT code, 10 runs (234 atoms): 263 to 617 s each on 16 vCPUs (AMD EPYC, Intel Xeon)."]}